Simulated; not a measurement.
{"material": "amorphous Al₀.₆Hf₀.₄O₁.₂₄N₀.₃₁ on SiGe₃", "family": "amorphous insulators on silicon, germanium and other cubic channels", "design": {"channel": "SiGe3", "host": "Al", "guest": "Hf", "share": 0.4, "nitrogen": 0.2}, "what": "one periodic stack of amorphous Al₀.₆Hf₀.₄O₁.₂₄N₀.₃₁ and SiGe₃(001), with two interfaces", "formula": "Al33Hf22Ge64N21O78Si24", "method": "A stack is periodic, with two abrupt interfaces on SiGe₃(001), and has no native oxide, interlayer, hydrogen or fixed charge. The insulator has just enough extra anions to take the electrons of the faces' cut bonds. The channel is an unstrained, ordered cell of eight atoms, and not a random alloy. The insulator was melted and quenched between the faces by the learned potential PET-MAD, with every mass set to 25 u, under restraints that keep the channel whole, its back bonds free of anions, the anions apart and the film unpolarised. Then r²SCAN relaxed it for up to about eight steps at one k-point, with the channel's inner planes held, and lined up the two sides by the potentials at their atoms. The insulator's edges are medians over 6 cells of the glass alone, which PET-MAD quenched and r²SCAN relaxed. They are from PBE0 with 1/ε∞ of exact exchange, in one snapshot of PET-MAD's zero-point and 300 K vibrations. The channel's edges are HSE06's at r²SCAN's lattice, with the valence edge raised as spin–orbit coupling raises r²SCAN's. The code is our DFT code, but for the channel's lattice and spin–orbit shift and the glass's ε∞, which are VASP's.", "check_against_measurements": {"summary": "This method failed its check, against internal photoemission from one group on 12 channels and photoemission from seven groups on silicon. Between channels, a change in the insulator's conduction edge over the channel's valence edge was 0.68 eV off (root mean square), where 0.5 was allowed and predicting no change gives 0.70. A change of insulator was 0.69 eV off for electrons, against 0.64, and 0.87 for holes, against 0.92. Without silica, both were about twice as far off as predicting no change. Against internal photoemission, the conduction edges of insulators other than silica lay 0.5 eV too low on silicon, on average, and 0.5 eV too high on germanium. Barriers for holes were 0.7 eV too high on average, and Al₂O₃'s and HfO₂'s on silicon 0.9 to 2.3 eV too high. Nine of the alloy channels weren't compared, SiGe among them. The channel's gap, which the barrier for electrons subtracts, is unchecked, as are the density, the permittivity and the bonds.", "properties": {}}, "caveats": ["The potential feels no long-range field, and it sets where the ions near the interface end up, and so the interface's dipole. Melting eight pairs again in r²SCAN moved their mean barriers by up to 0.7 eV, and the standard errors leave that out.", "A stack has a gap if r²SCAN gives it over 0.3 eV at its one k-point. The others are averaged in, and the mean is unsound if they are the majority.", "By our own rule, a cell is partly crystallised if its cations' strongest Bragg peak is over half a perfect crystal's. Glassy ones have 0.15 to 0.4 of it, and some lie between.", "The hybrid's gaps of these glasses can miss those of real films by about 2 eV either way. Silica's is 9.9 eV against a measured 8.9 (Afanas'ev and Stesmans, 2000)."], "this_stack": {"electron_barrier_ev": 1.749, "hole_barrier_ev": 2.94, "r2scan_gap_at_one_k_point_ev": 0.848}, "mean_of_all_stacks": {"electron_barrier_ev": 2.036, "hole_barrier_ev": 2.65, "percent_with_a_gap": 90.0}, "partly_crystallised": false, "strongest_bragg_peak_of_the_cations": 0.208, "mean_atom_of_the_channel_faces": {"bonds_to_insulator_anions": 1.938, "bonds_to_insulator_cations": 0.125, "bonds_along_the_face": 0.0, "share_with_under_four_bonds": 0.188}, "largest_force_left_ev_angstrom": 0.112, "quench_ps": 13.8, "structure_from_learned_potential": {"lattice_angstrom": [[11.229, 0.0, 0.0], [0.0, 11.229, 0.0], [0.0, 0.0, 31.153]], "sites_fractional": [["Ge", 0.0515, 0.0359, 0.4562], ["Ge", 0.2406, 0.2471, 0.4412], ["Ge", 0.008, 0.5029, 0.4389], ["Ge", 0.2072, 0.724, 0.4346], ["Ge", 0.4869, 0.0112, 0.4537], ["Ge", 0.777, 0.2821, 0.4681], ["Ge", 0.4911, 0.5375, 0.4534], ["Ge", 0.7242, 0.7399, 0.4626], ["Ge", 0.3746, 0.1234, 0.4009], ["Ge", 0.3702, 0.6274, 0.3976], ["Ge", 0.8706, 0.1197, 0.4166], ["Ge", 0.8557, 0.6302, 0.4087], ["Si", 0.1266, 0.3753, 0.3962], ["Si", 0.1197, 0.8927, 0.4006], ["Si", 0.6229, 0.3871, 0.4156], ["Si", 0.6238, 0.8796, 0.4119], ["Si", 0.2522, 0.9993, 0.3578], ["Si", 0.2503, 0.4989, 0.3565], ["Si", 0.7472, 0.9995, 0.3658], ["Si", 0.7425, 0.4975, 0.3638], ["Ge", 0.9919, 0.2419, 0.3622], ["Ge", 0.9925, 0.7528, 0.362], ["Ge", 0.508, 0.2584, 0.3639], ["Ge", 0.5069, 0.7587, 0.3613], ["Ge", 0.1264, 0.1236, 0.3154], ["Ge", 0.3736, 0.3764, 0.3154], ["Ge", 0.1264, 0.6236, 0.3154], ["Ge", 0.3736, 0.8764, 0.3154], ["Ge", 0.6264, 0.1236, 0.3154], ["Ge", 0.8736, 0.3764, 0.3154], ["Ge", 0.6264, 0.6236, 0.3154], ["Ge", 0.8736, 0.8764, 0.3154], ["Ge", 0.0014, 0.9986, 0.2693], ["Ge", 0.2486, 0.2514, 0.2693], ["Ge", 0.0014, 0.4986, 0.2693], ["Ge", 0.2486, 0.7514, 0.2693], ["Ge", 0.5014, 0.9986, 0.2693], ["Ge", 0.7486, 0.2514, 0.2693], ["Ge", 0.5014, 0.4986, 0.2693], ["Ge", 0.7486, 0.7514, 0.2693], ["Ge", 0.3736, 0.1236, 0.2243], ["Ge", 0.3736, 0.6236, 0.2243], ["Ge", 0.8736, 0.1236, 0.2243], ["Ge", 0.8736, 0.6236, 0.2243], ["Si", 0.1264, 0.3764, 0.2243], ["Si", 0.1264, 0.8764, 0.2243], ["Si", 0.6264, 0.3764, 0.2243], ["Si", 0.6264, 0.8764, 0.2243], ["Si", 0.2486, 0.9986, 0.1802], ["Si", 0.2486, 0.4986, 0.1802], ["Si", 0.7486, 0.9986, 0.1802], ["Si", 0.7486, 0.4986, 0.1802], ["Ge", 0.0014, 0.2514, 0.1802], ["Ge", 0.0014, 0.7514, 0.1802], ["Ge", 0.5014, 0.2514, 0.1802], ["Ge", 0.5014, 0.7514, 0.1802], ["Ge", 0.1264, 0.1236, 0.1352], ["Ge", 0.3736, 0.3764, 0.1352], ["Ge", 0.1264, 0.6236, 0.1352], ["Ge", 0.3736, 0.8764, 0.1352], ["Ge", 0.6264, 0.1236, 0.1352], ["Ge", 0.8736, 0.3764, 0.1352], ["Ge", 0.6264, 0.6236, 0.1352], ["Ge", 0.8736, 0.8764, 0.1352], ["Ge", 0.0111, 0.9878, 0.0889], ["Ge", 0.2552, 0.2476, 0.0887], ["Ge", 0.0081, 0.5025, 0.0839], ["Ge", 0.2516, 0.7461, 0.0867], ["Ge", 0.5089, 0.9952, 0.086], ["Ge", 0.753, 0.2489, 0.0865], ["Ge", 0.5108, 0.4908, 0.0889], ["Ge", 0.7581, 0.7448, 0.0877], ["Ge", 0.3574, 0.0992, 0.0433], ["Ge", 0.3833, 0.6111, 0.0443], ["Ge", 0.8797, 0.1084, 0.046], ["Ge", 0.9134, 0.6646, 0.0393], ["Si", 0.1443, 0.3778, 0.04], ["Si", 0.1224, 0.8586, 0.0388], ["Si", 0.6304, 0.3723, 0.0395], ["Si", 0.6516, 0.8737, 0.0401], ["Si", 0.2241, 0.9772, 0.9831], ["Si", 0.2964, 0.4678, 0.9943], ["Si", 0.7924, 0.9799, 0.9909], ["Si", 0.7278, 0.466, 0.9777], ["Ge", 0.0388, 0.2099, 0.0073], ["Ge", 0.9978, 0.7786, 0.9739], ["Ge", 0.4779, 0.248, 0.0037], ["Ge", 0.514, 0.7433, 0.0032], ["Al", 0.5472, 0.2169, 0.8183], ["Hf", 0.1216, 0.5661, 0.6926], ["Al", 0.3925, 0.6204, 0.6278], ["O", 0.8235, 0.8983, 0.8297], ["Hf", 0.06, 0.5241, 0.5833], ["Hf", 0.5937, 0.4382, 0.6657], ["N", 0.3913, 0.5487, 0.5045], ["O", 0.3237, 0.464, 0.7805], ["O", 0.0975, 0.9437, 0.4991], ["O", 0.323, 0.058, 0.7386], ["O", 0.3392, 0.3071, 0.4794], ["Al", 0.4333, 0.9027, 0.927], ["Al", 0.493, 0.6652, 0.5242], ["N", 0.1685, 0.9338, 0.8044], ["Al", 0.4857, 0.9518, 0.8474], ["Al", 0.443, 0.3714, 0.7591], ["O", 0.5276, 0.232, 0.7558], ["O", 0.349, 0.5065, 0.5932], ["O", 0.1527, 0.4476, 0.6425], ["N", 0.3551, 0.3388, 0.8739], ["Al", 0.4159, 0.1669, 0.7115], ["O", 0.0871, 0.7165, 0.8686], ["N", 0.1905, 0.6503, 0.7603], ["Al", 0.7279, 0.7711, 0.8314], ["O", 0.3002, 0.6399, 0.8802], ["Al", 0.7782, 0.9319, 0.7127], ["N", 0.595, 0.6493, 0.4794], ["O", 0.5809, 0.0928, 0.489], ["N", 0.1361, 0.1002, 0.9817], ["N", 0.1038, 0.4148, 0.7405], ["N", 0.4619, 0.7545, 0.9491], ["O", 0.375, 0.9652, 0.4892], ["O", 0.8616, 0.2645, 0.7312], ["Hf", 0.933, 0.1329, 0.6963], ["O", 0.8868, 0.0086, 0.744], ["Al", 0.8406, 0.924, 0.89], ["Hf", 0.6383, 0.5494, 0.7931], ["Al", 0.1366, 0.5167, 0.7874], ["N", 0.7312, 0.5906, 0.8486], ["Hf", 0.2003, 0.0242, 0.6849], ["O", 0.8727, 0.4447, 0.9828], ["O", 0.7572, 0.7872, 0.8921], ["O", 0.5295, 0.0791, 0.6855], ["Hf", 0.345, 0.3878, 0.5358], ["O", 0.933, 0.6143, 0.5569], ["Al", 0.2161, 0.5973, 0.5086], ["Al", 0.5129, 0.9192, 0.6908], ["Hf", 0.3834, 0.5098, 0.8419], ["O", 0.7051, 0.3775, 0.9355], ["Al", 0.8739, 0.7561, 0.5564], ["N", 0.8988, 0.9226, 0.9549], ["O", 0.7088, 0.6001, 0.9576], ["N", 0.7241, 0.7066, 0.7697], ["Hf", 0.9196, 0.4345, 0.747], ["O", 0.4461, 0.7898, 0.7258], ["O", 0.5477, 0.9819, 0.8989], ["O", 0.323, 0.1611, 0.6636], ["O", 0.2122, 0.2126, 0.7995], ["O", 0.5867, 0.2181, 0.8745], ["Al", 0.1363, 0.8057, 0.76], ["O", 0.4383, 0.0677, 0.5816], ["Al", 0.281, 0.0634, 0.7933], ["Al", 0.8652, 0.4954, 0.8469], ["N", 0.1581, 0.4368, 0.5305], ["Al", 0.8121, 0.1887, 0.8425], ["O", 0.7222, 0.4062, 0.6211], ["Hf", 0.1728, 0.8676, 0.8688], ["Hf", 0.1311, 0.5689, 0.8981], ["O", 0.2939, 0.7545, 0.6225], ["O", 0.7708, 0.0506, 0.6766], ["O", 0.5836, 0.8572, 0.8191], ["O", 0.9145, 0.5487, 0.8995], ["Al", 0.8733, 0.7123, 0.7389], ["N", 0.1183, 0.1799, 0.4723], ["O", 0.9162, 0.1891, 0.6326], ["O", 0.8508, 0.8052, 0.6902], ["Al", 0.5752, 0.7913, 0.7659], ["O", 0.4913, 0.5247, 0.8998], ["Al", 0.7004, 0.2691, 0.7485], ["O", 0.5221, 0.3878, 0.8124], ["O", 0.7821, 0.7428, 0.6063], ["O", 0.1663, 0.6575, 0.5578], ["O", 0.6977, 0.0542, 0.9644], ["Hf", 0.192, 0.2883, 0.8617], ["Al", 0.3181, 0.1435, 0.6086], ["Hf", 0.4114, 0.8867, 0.5972], ["O", 0.2553, 0.8817, 0.5625], ["N", 0.4816, 0.6397, 0.8], ["N", 0.9875, 0.8568, 0.59], ["O", 0.9545, 0.212, 0.9513], ["O", 0.0228, 0.0041, 0.6641], ["N", 0.9376, 0.5802, 0.7119], ["Hf", 0.3711, 0.6185, 0.7462], ["N", 0.5063, 0.7461, 0.5725], ["Al", 0.1488, 0.7806, 0.5912], ["Al", 0.3, 0.3925, 0.6299], ["O", 0.5204, 0.4854, 0.7286], ["Hf", 0.0406, 0.0625, 0.9271], ["Hf", 0.9037, 0.3665, 0.9262], ["O", 0.9807, 0.1532, 0.5512], ["Al", 0.1864, 0.2756, 0.7458], ["O", 0.1808, 0.482, 0.8412], ["O", 0.7365, 0.4212, 0.7633], ["O", 0.661, 0.2772, 0.6908], ["Hf", 0.4989, 0.3449, 0.9141], ["Al", 0.7649, 0.6353, 0.9061], ["O", 0.1564, 0.1327, 0.8863], ["Al", 0.6536, 0.1416, 0.6606], ["O", 0.2705, 0.7519, 0.4878], ["O", 0.7961, 0.793, 0.5095], ["N", 0.1183, 0.6052, 0.4606], ["O", 0.5041, 0.3128, 0.5471], ["O", 0.5549, 0.6094, 0.6416], ["O", 0.2826, 0.282, 0.5885], ["O", 0.9438, 0.1383, 0.8196], ["O", 0.4325, 0.0797, 0.819], ["O", 0.3662, 0.9255, 0.6628], ["O", 0.6324, 0.9057, 0.7297], ["Al", 0.3002, 0.7838, 0.6817], ["Al", 0.2451, 0.8985, 0.5072], ["O", 0.5698, 0.8634, 0.641], ["O", 0.7817, 0.0823, 0.8861], ["Hf", 0.577, 0.1637, 0.5474], ["O", 0.0012, 0.9458, 0.8746], ["O", 0.979, 0.7983, 0.7692], ["O", 0.1071, 0.1614, 0.7174], ["O", 0.6729, 0.1599, 0.6041], ["O", 0.4461, 0.369, 0.6507], ["O", 0.3572, 0.8894, 0.8749], ["O", 0.8488, 0.3394, 0.8621], ["O", 0.0528, 0.6692, 0.6362], ["O", 0.7447, 0.2531, 0.5267], ["O", 0.9687, 0.5059, 0.8048], ["O", 0.7024, 0.1957, 0.8011], ["O", 0.2572, 0.5564, 0.9522], ["O", 0.1635, 0.9179, 0.9352], ["N", 0.3137, 0.6121, 0.6821], ["O", 0.3616, 0.9809, 0.967], ["Al", 0.6257, 0.7349, 0.6151], ["Al", 0.3932, 0.6254, 0.9257], ["Hf", 0.8152, 0.2862, 0.5911], ["N", 0.1757, 0.8545, 0.7063], ["Hf", 0.0163, 0.0421, 0.5997], ["Hf", 0.9667, 0.9721, 0.8028], ["O", 0.3332, 0.2973, 0.7273], ["O", 0.0805, 0.3879, 0.906], ["O", 0.9548, 0.3793, 0.5716], ["O", 0.1889, 0.053, 0.6125], ["Al", 0.9206, 0.7697, 0.6393], ["N", 0.4014, 0.3746, 0.9741], ["Al", 0.6344, 0.1081, 0.9165], ["O", 0.5304, 0.1967, 0.9511], ["O", 0.9208, 0.3758, 0.4769], ["Hf", 0.0411, 0.2981, 0.5188]]}, "structure_after_r2scan": {"lattice_angstrom": [[11.229, 0.0, 0.0], [0.0, 11.229, 0.0], [0.0, 0.0, 31.153]], "sites_fractional": [["Ge", 0.0467, 0.03, 0.4544], ["Ge", 0.233, 0.2412, 0.4439], ["Ge", 0.0192, 0.5287, 0.4361], ["Ge", 0.2315, 0.7332, 0.4356], ["Ge", 0.4802, 0.0197, 0.4518], ["Ge", 0.7622, 0.2677, 0.4692], ["Ge", 0.4862, 0.5325, 0.4559], ["Ge", 0.7059, 0.7427, 0.4629], ["Ge", 0.3697, 0.1308, 0.3996], ["Ge", 0.375, 0.6186, 0.397], ["Ge", 0.8632, 0.1147, 0.4178], ["Ge", 0.8475, 0.6348, 0.4106], ["Si", 0.1238, 0.3763, 0.3997], ["Si", 0.1289, 0.8941, 0.4009], ["Si", 0.6214, 0.3837, 0.4181], ["Si", 0.6161, 0.8821, 0.412], ["Si", 0.2542, 0.0016, 0.3565], ["Si", 0.2465, 0.4963, 0.3568], ["Si", 0.7444, 0.9979, 0.3652], ["Si", 0.7427, 0.4968, 0.3644], ["Ge", 0.9899, 0.2419, 0.3637], ["Ge", 0.996, 0.7541, 0.3633], ["Ge", 0.5082, 0.2611, 0.3633], ["Ge", 0.5061, 0.7568, 0.3608], ["Ge", 0.1264, 0.1236, 0.3154], ["Ge", 0.3736, 0.3764, 0.3154], ["Ge", 0.1264, 0.6236, 0.3154], ["Ge", 0.3736, 0.8764, 0.3154], ["Ge", 0.6264, 0.1236, 0.3154], ["Ge", 0.8736, 0.3764, 0.3154], ["Ge", 0.6264, 0.6236, 0.3154], ["Ge", 0.8736, 0.8764, 0.3154], ["Ge", 0.0014, 0.9986, 0.2693], ["Ge", 0.2486, 0.2514, 0.2693], ["Ge", 0.0014, 0.4986, 0.2693], ["Ge", 0.2486, 0.7514, 0.2693], ["Ge", 0.5014, 0.9986, 0.2693], ["Ge", 0.7486, 0.2514, 0.2693], ["Ge", 0.5014, 0.4986, 0.2693], ["Ge", 0.7486, 0.7514, 0.2693], ["Ge", 0.3736, 0.1236, 0.2243], ["Ge", 0.3736, 0.6236, 0.2243], ["Ge", 0.8736, 0.1236, 0.2243], ["Ge", 0.8736, 0.6236, 0.2243], ["Si", 0.1264, 0.3764, 0.2243], ["Si", 0.1264, 0.8764, 0.2243], ["Si", 0.6264, 0.3764, 0.2243], ["Si", 0.6264, 0.8764, 0.2243], ["Si", 0.2486, 0.9986, 0.1802], ["Si", 0.2486, 0.4986, 0.1802], ["Si", 0.7486, 0.9986, 0.1802], ["Si", 0.7486, 0.4986, 0.1802], ["Ge", 0.0014, 0.2514, 0.1802], ["Ge", 0.0014, 0.7514, 0.1802], ["Ge", 0.5014, 0.2514, 0.1802], ["Ge", 0.5014, 0.7514, 0.1802], ["Ge", 0.1264, 0.1236, 0.1352], ["Ge", 0.3736, 0.3764, 0.1352], ["Ge", 0.1264, 0.6236, 0.1352], ["Ge", 0.3736, 0.8764, 0.1352], ["Ge", 0.6264, 0.1236, 0.1352], ["Ge", 0.8736, 0.3764, 0.1352], ["Ge", 0.6264, 0.6236, 0.1352], ["Ge", 0.8736, 0.8764, 0.1352], ["Ge", 0.0072, 0.9901, 0.089], ["Ge", 0.2523, 0.249, 0.089], ["Ge", 0.0041, 0.5039, 0.085], ["Ge", 0.2489, 0.7477, 0.0872], ["Ge", 0.5038, 0.998, 0.0866], ["Ge", 0.7489, 0.2504, 0.0876], ["Ge", 0.5061, 0.4925, 0.0896], ["Ge", 0.7521, 0.747, 0.0887], ["Ge", 0.3473, 0.0963, 0.0439], ["Ge", 0.3746, 0.6086, 0.0445], ["Ge", 0.8686, 0.108, 0.0462], ["Ge", 0.9101, 0.6693, 0.0415], ["Si", 0.1341, 0.3761, 0.0409], ["Si", 0.1148, 0.8574, 0.0399], ["Si", 0.6183, 0.3673, 0.0409], ["Si", 0.6402, 0.8727, 0.0408], ["Si", 0.211, 0.9781, 0.9851], ["Si", 0.2838, 0.4657, 0.9959], ["Si", 0.7745, 0.9795, 0.9928], ["Si", 0.7092, 0.4625, 0.9798], ["Ge", 0.0268, 0.2097, 0.0091], ["Ge", 0.9783, 0.7784, 0.9753], ["Ge", 0.4656, 0.2458, 0.0051], ["Ge", 0.5069, 0.7366, 0.0022], ["Al", 0.5236, 0.2123, 0.8182], ["Hf", 0.0945, 0.5547, 0.6929], ["Al", 0.3599, 0.6121, 0.6284], ["O", 0.8018, 0.8939, 0.8313], ["Hf", 0.0394, 0.5225, 0.5821], ["Hf", 0.5668, 0.435, 0.6645], ["N", 0.3756, 0.5437, 0.5049], ["O", 0.3017, 0.4624, 0.7797], ["O", 0.0907, 0.9285, 0.4957], ["O", 0.2988, 0.0552, 0.739], ["O", 0.3331, 0.294, 0.4829], ["Al", 0.4149, 0.8959, 0.9272], ["Al", 0.4458, 0.6948, 0.5155], ["N", 0.144, 0.9319, 0.8055], ["Al", 0.4638, 0.9485, 0.8481], ["Al", 0.4203, 0.3695, 0.7582], ["O", 0.5039, 0.2283, 0.756], ["O", 0.3115, 0.5003, 0.5943], ["O", 0.1286, 0.4334, 0.6457], ["N", 0.3299, 0.3337, 0.8759], ["Al", 0.3934, 0.1618, 0.7113], ["O", 0.0693, 0.7149, 0.8727], ["N", 0.1692, 0.6496, 0.7634], ["Al", 0.7063, 0.7661, 0.8335], ["O", 0.2824, 0.6316, 0.8814], ["Al", 0.7601, 0.9287, 0.7114], ["N", 0.5712, 0.6603, 0.4784], ["O", 0.5736, 0.097, 0.4884], ["N", 0.122, 0.1002, 0.9832], ["N", 0.0802, 0.4101, 0.7428], ["N", 0.4466, 0.7482, 0.9493], ["O", 0.3599, 0.9924, 0.487], ["O", 0.8362, 0.2619, 0.7311], ["Hf", 0.9103, 0.1323, 0.6963], ["O", 0.8659, 0.0055, 0.7439], ["Al", 0.8194, 0.9215, 0.8909], ["Hf", 0.6156, 0.5479, 0.7941], ["Al", 0.1137, 0.5149, 0.7886], ["N", 0.7068, 0.5889, 0.8505], ["Hf", 0.1758, 0.0212, 0.6855], ["O", 0.8541, 0.4417, 0.9848], ["O", 0.7369, 0.7842, 0.8945], ["O", 0.5061, 0.0714, 0.6854], ["Hf", 0.3317, 0.3832, 0.5369], ["O", 0.9135, 0.6093, 0.5549], ["Al", 0.2022, 0.5808, 0.5084], ["Al", 0.4903, 0.9097, 0.6918], ["Hf", 0.3616, 0.5031, 0.8415], ["O", 0.6855, 0.3756, 0.9374], ["Al", 0.8536, 0.7508, 0.5559], ["N", 0.8816, 0.9201, 0.9578], ["O", 0.6859, 0.5979, 0.961], ["N", 0.7028, 0.7038, 0.7716], ["Hf", 0.8963, 0.4288, 0.7504], ["O", 0.4316, 0.7871, 0.7301], ["O", 0.5277, 0.9777, 0.8995], ["O", 0.3, 0.1559, 0.6632], ["O", 0.1906, 0.2089, 0.8001], ["O", 0.5648, 0.2129, 0.8748], ["Al", 0.1118, 0.8029, 0.7613], ["O", 0.4185, 0.0649, 0.5826], ["Al", 0.2573, 0.0599, 0.7937], ["Al", 0.8395, 0.491, 0.8491], ["N", 0.1394, 0.4328, 0.5277], ["Al", 0.7876, 0.1855, 0.8436], ["O", 0.7025, 0.4031, 0.6222], ["Hf", 0.1499, 0.8684, 0.8707], ["Hf", 0.1172, 0.5638, 0.8989], ["O", 0.2657, 0.7507, 0.6194], ["O", 0.749, 0.0487, 0.6764], ["O", 0.5626, 0.8537, 0.8204], ["O", 0.8869, 0.5449, 0.9018], ["Al", 0.8504, 0.7085, 0.7401], ["N", 0.1111, 0.1717, 0.474], ["O", 0.8948, 0.1861, 0.6327], ["O", 0.8309, 0.7989, 0.6901], ["Al", 0.5599, 0.7927, 0.7665], ["O", 0.4736, 0.5172, 0.8998], ["Al", 0.6763, 0.2654, 0.7488], ["O", 0.4966, 0.3816, 0.8129], ["O", 0.7592, 0.7379, 0.6053], ["O", 0.1467, 0.6577, 0.5538], ["O", 0.6797, 0.0516, 0.9656], ["Hf", 0.1677, 0.2845, 0.8623], ["Al", 0.2943, 0.1368, 0.608], ["Hf", 0.3939, 0.8857, 0.5982], ["O", 0.2423, 0.8892, 0.5599], ["N", 0.4579, 0.6321, 0.8022], ["N", 0.9718, 0.8465, 0.5908], ["O", 0.9388, 0.2113, 0.9534], ["O", 0.9991, 0.0011, 0.665], ["N", 0.9141, 0.5738, 0.716], ["Hf", 0.3478, 0.6218, 0.7473], ["N", 0.487, 0.7592, 0.567], ["Al", 0.1347, 0.7891, 0.5825], ["Al", 0.2718, 0.38, 0.6301], ["O", 0.5001, 0.4831, 0.7279], ["Hf", 0.0206, 0.0604, 0.9296], ["Hf", 0.883, 0.3641, 0.9278], ["O", 0.9627, 0.1452, 0.5517], ["Al", 0.1644, 0.2716, 0.7465], ["O", 0.1607, 0.4778, 0.8416], ["O", 0.7139, 0.4147, 0.7674], ["O", 0.6338, 0.2741, 0.6911], ["Hf", 0.4779, 0.3393, 0.9144], ["Al", 0.741, 0.6316, 0.9082], ["O", 0.132, 0.1293, 0.887], ["Al", 0.6297, 0.1382, 0.6608], ["O", 0.3042, 0.7639, 0.4894], ["O", 0.7787, 0.7949, 0.5097], ["N", 0.1268, 0.6269, 0.4595], ["O", 0.4879, 0.3108, 0.5526], ["O", 0.523, 0.6034, 0.6369], ["O", 0.2569, 0.2743, 0.5875], ["O", 0.9188, 0.1349, 0.8203], ["O", 0.4095, 0.0756, 0.8197], ["O", 0.342, 0.9145, 0.6645], ["O", 0.6158, 0.9033, 0.7294], ["Al", 0.2609, 0.7788, 0.6779], ["Al", 0.2432, 0.9079, 0.5047], ["O", 0.5452, 0.8512, 0.6417], ["O", 0.7607, 0.0788, 0.8876], ["Hf", 0.5582, 0.1604, 0.5481], ["O", 0.9787, 0.9433, 0.8769], ["O", 0.9548, 0.7949, 0.7708], ["O", 0.084, 0.1586, 0.718], ["O", 0.6527, 0.1571, 0.6047], ["O", 0.419, 0.3659, 0.6505], ["O", 0.3356, 0.8849, 0.8758], ["O", 0.8245, 0.3345, 0.8642], ["O", 0.0139, 0.643, 0.6383], ["O", 0.7236, 0.2479, 0.528], ["O", 0.9458, 0.5015, 0.808], ["O", 0.6788, 0.1908, 0.8016], ["O", 0.2416, 0.552, 0.9539], ["O", 0.146, 0.9191, 0.937], ["N", 0.2847, 0.6135, 0.6828], ["O", 0.3467, 0.9737, 0.9677], ["Al", 0.5989, 0.7294, 0.6106], ["Al", 0.3773, 0.6179, 0.9262], ["Hf", 0.7953, 0.2853, 0.5909], ["N", 0.1478, 0.8516, 0.7074], ["Hf", 0.9923, 0.0368, 0.6008], ["Hf", 0.9426, 0.9694, 0.8031], ["O", 0.3105, 0.2931, 0.7272], ["O", 0.0597, 0.3872, 0.9071], ["O", 0.9404, 0.3742, 0.573], ["O", 0.1651, 0.0462, 0.6132], ["Al", 0.8976, 0.7569, 0.6389], ["N", 0.3892, 0.3732, 0.9762], ["Al", 0.6136, 0.1037, 0.9176], ["O", 0.5124, 0.1928, 0.9521], ["O", 0.8984, 0.3499, 0.4788], ["Hf", 0.0237, 0.2891, 0.5181]]}, "definitions": "The barrier for holes is the channel's valence edge less the insulator's, and that for electrons is the insulator's conduction edge less the channel's. By our own rule, the glass's valence edge passes over one filled level for every 20 anions, which in oxides usually puts it 0.2 to 0.7 eV under the highest, and with nitrogen can put it further. Its conduction edge passes over up to as many empty levels that are spread over fewer than ten atoms.", "run_times": ["r²SCAN and HSE06 on the channel's crystal in our DFT code (8 atoms): 227 s on 16 vCPUs (AMD EPYC).", "melt, quench and vibrations of the glass with PET-MAD, 6 runs (115 atoms): 997 to 3,422 s each on 4 vCPUs (AMD EPYC, Intel Xeon).", "r²SCAN relaxation of the glass in our DFT code, 6 runs (115 atoms): 173 to 514 s each on 16 vCPUs (AMD EPYC, Intel Xeon).", "levels of the glass in our DFT code, once with HSE06 and twice with dielectric-dependent PBE0, 6 runs (115 atoms): 279 to 672 s each on 16 vCPUs (AMD EPYC, Intel Xeon).", "melt and quench of the insulator on the channel with PET-MAD, 10 runs (242 atoms): 697 to 1,154 s each on 16 vCPUs (AMD EPYC, Intel Xeon).", "r²SCAN relaxation of the stack in our DFT code, 10 runs (242 atoms): 230 to 758 s each on 16 vCPUs (AMD EPYC, Intel Xeon)."]}